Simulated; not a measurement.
{"formula": "FrTiSe2", "space_group": "C2/c", "property": "electric field gradients and quadrupole couplings", "method": {"name": "r²SCAN+rVV10", "program": "dft", "known_error": "In our tests on 74 crystals, none a known magnet or with a U, 83 quadrupole couplings lay typically 10% from the measured ones, but small ones can be far off, and in four salts with nearly degenerate d orbitals Fe's Mössbauer splittings were mostly 1.6 to 3 times too large."}, "notes": ["The gradients are for atoms at rest. Vzz is the tensor's principal value of largest size. A coupling is the size of eQVzz/h, for the isotope's tabulated quadrupole moment Q (Stone, IAEA, INDC(NDS)-0833, 2021).", "We haven't compared a gradient at Fr with measurement, so the known error doesn't cover it.", "The gradients are those of the magnetic state, whose order, uneven filling of the orbitals or slight distortion can give a site a gradient or an asymmetry that the structure's symmetry forbids. Where it makes a site's atoms differ, the largest is given. An NQR line leaves out the hyperfine field of that order, which would split it.", "The values leave out spin–orbit coupling.", "The remaining notes are on the crystal's structure and ground state.", "Nearly all the compounds of Fr from which the hull is built are copies of like elements' compounds, so a missing competing phase is likelier than usual.", "Without a U, the gap in r²SCAN+rVV10 of a compound with moments on an open d shell can be several times too narrow.", "r²SCAN+rVV10 can choose the wrong magnetic order, or give one to a crystal that really has none."], "caution": "Some of these results are doubtful; see the notes after them.", "structure": {"cell": {"a": 7.786, "b": 12.942, "c": 6.129, "beta": 112.69}, "sites": [["Fr", "4e", 0, 0.1489, 0.25], ["Ti", "4e", 0, 0.5028, 0.25], ["Se", "8f", 0.1916, 0.3965, 0.0994]], "relaxed_in": "r²SCAN+rVV10", "starting_structure": "a guess, made by putting other elements into another crystal's structure, with its cell estimated from like compounds, by learned potentials and a fit to DFT's volumes"}, "values": {"sites": {"Fr": {"Vzz_1e21_V_per_m2": 9.0, "asymmetry": 0.49}, "Ti": {"Vzz_1e21_V_per_m2": -4.47, "asymmetry": 0.23, "Vzz_axis": "along c", "isotope": "49Ti", "quadrupole_coupling_size_MHz": 26.7, "highest_NQR_line_MHz": 5.69}, "Se": {"Vzz_1e21_V_per_m2": 3.97, "asymmetry": 0.81}}}, "ground_state": {"method": "r²SCAN+rVV10", "program": "dft", "energy_above_hull_meV_per_atom": 0, "magnetic_order": "antiferromagnetic", "kind_of_order_is_decided_in_this_method": false}, "notes_on_the_results": {"notes": ["Where the asymmetry is near 1, Vzz's sign and axis say little.", "The remaining notes are on the crystal's structure and ground state.", "The magnetic order is undecided, since the lowest states are too close to rank with confidence."]}, "run_times": {"this_property": ["r²SCAN+rVV10 single point with electric field gradients (16 atoms, 80 k-points, spin-polarised): 52 s on 16 vCPUs (Intel Xeon)."]}}